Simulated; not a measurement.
{"formula": "MgSiO3", "space_group": "C2/c", "property": "point defect", "of": {"defect": "Li on Mg's site", "site": ["Mg", "4e", 0, 0.7286, 0.25]}, "method": {"name": "r²SCAN supercell at one k-point, searched from several starting structures in PBEsol, corrected for its size, and set against HSE06's band edges", "program": "VASP 6.6.1, with our DFT code for the band edges and the permittivity, and pydefect 0.10.1 for the correction", "known_error": "Twenty-four acceptors' levels were 0.26 eV from measured ones on average, and mostly too deep, and localised holes were up to 0.8 eV too deep; formation energies were 0.5 eV off for Schottky and Frenkel pairs, nearly all in halides, and a like calculation of neutral oxygen vacancies was 0.8 eV off."}, "notes": ["Charges from +1 to −1 were calculated, in a supercell of 80 atoms whose images lie 9.6 Å apart. There, at one mean-value k-point, away from Γ, VASP relaxed nine defect structures with PBEsol, and then, with r²SCAN, the best at each charge that the defect held. A relaxation stops, often at its first step in the second functional, once it is predicted to gain under 4 meV more in the first or 8 meV in the second, and that gain is counted. One that runs out of steps may have up to 50 meV left. The size correction (after Kumagai and Oba) uses a static permittivity of 6.1 to 8.3 by axis. Of two sites it is on the one that is lowest at a charge of −1, by 0.21 eV in PBEsol. Its other charges were started only there, and on another site its levels may differ.", "The remaining notes are on the crystal's structure and ground state.", "A real form can lie above another if it is made at high pressure or temperature. DFT can also misrank two forms, as r²SCAN puts rutile above anatase, and hcp Co above bcc.", "The gap in r²SCAN is typically 20 to 30% too narrow, by our tests."], "caution": "Some of these results are doubtful; see the notes after them.", "values": {"host_band_gap_eV": 6.64, "stable_charges": [0, -1], "further_charges_may_be_stable": true, "transition_levels": [{"charges": "0/-1", "above_valence_band_eV": 1.83, "below_conduction_band_eV": 4.81, "kind": "hole localised at the defect"}], "formation_energy_with_fermi_level_at_valence_band_top_eV": {"0": 1.42, "-1": 3.25}, "formation_energy_with_fermi_level_in_mid_gap_eV": -0.07, "growth_for_these_energies": {"favours_the_defect": "most", "chemical_potentials_from_elements_at_0_K_eV": {"Li": -3.14, "Mg": -5.14}, "in_equilibrium_with": ["O₂ gas at 1000 K and 1 bar", "solid SiO₂ from the Materials Project", "solid Mg₂SiO₄ from the Materials Project", "solid Li₂Si₂O₅ from the Materials Project"]}, "unpaired_electrons": {"0": 1, "-1": 0}, "capture_of_a_carrier": {"charge_before": 0, "captures": "electron", "zero_phonon_line_eV": 4.81, "relaxation_energy_eV": 1.39, "mean_phonon_energy_meV": 86, "huang_rhys_factor": 16.2, "classical_barrier_to_nonradiative_capture_eV": 2.1, "emission_peak_if_radiative_eV": 3.42, "emission_width_at_300_K_eV": 0.84}}, "structure": {"cell": {"a": 9.39, "b": 8.818, "c": 4.993, "beta": 102.45}, "sites": [["Mg", "4e", 0, 0.0958, 0.25], ["Mg", "4e", 0, 0.7286, 0.25], ["Si", "8f", 0.2017, 0.4095, 0.2853], ["O", "8f", 0.1211, 0.2656, 0.1322], ["O", "8f", 0.1218, 0.0916, 0.6408], ["O", "8f", 0.1469, 0.4419, 0.5785]], "relaxed_in": "r²SCAN", "starting_structure": "a calculated one from the Materials Project"}, "ground_state": {"method": "r²SCAN", "program": "our DFT code", "energy_above_hull_meV_per_atom": 9, "magnetic_order": "none"}, "notes_on_the_results": {"notes": ["Aligned by the mean electrostatic potential, HSE06's valence-band top lies 0.88 eV below r²SCAN's, and its conduction-band bottom 0.20 eV above r²SCAN's, whose gap is 5.55 eV with the supercell's settings. Unless it is said below, a deep level stays put while those edges move, so its depth changes by that edge's shift.", "At the level (0/−1) the hole is localised on a single O (one with 1 Li, 1 Mg and 1 Si neighbours). Its energy is taken from the orbital that it empties, in the distorted cell with that orbital filled, since r²SCAN would spread it out, and moves with the valence-band top from r²SCAN to HSE06. It isn't known whether the defect can turn positive, since no starting structure put a second hole into the first one's distortion.", "At a charge of −1, it has 6 O at 2.02 to 2.48 Å, where Mg had 6 O at 2.00 to 2.33 Å. At a charge of 0 the defect has the localised hole. 76% of its orbital is on one O, with 15% on another O nearby. The first O's bond to Si, of 1.57 Å, lengthens by 0.09 Å, its bond to Mg, of 1.98 Å, lengthens by 0.10 Å, and its bond to Li, of 2.02 Å, lengthens by 0.15 Å.", "These energies put the crystal 2 meV per atom above its competing phases of other formulas, which is within the functional's error, so it is taken as level with them, which narrows the chemical potentials' range or fixes them.", "At a charge of 0 the defect can capture an electron from the conduction-band bottom, which frees 4.81 eV. The atoms then move, by 1.8 amu^½ Å in mass-weighted distance, and give 1.39 eV to phonons, so the emission peaks at 3.42 eV. Of that relaxation, 0.42 eV is the correction for the cell's size, mostly for the ions' polarisation beyond it. The motion and its forces are only those within the cell. By the forces that set off that motion, the phonons' mean energy is 86 meV, and so the Huang–Rhys factor is 16. That makes the band 0.81 eV wide at half its height in the cold, and 0.84 eV at 300 K. The two states' parabolas cross 2.1 eV up, which is the classical barrier to capture without light. Any error in HSE06's gap passes into these energies. Stiff modes rule the phonons' mean energy, so the Huang–Rhys factor is a lower bound. In our tests in GaN, this method's emission peaks were 0.15 to 0.9 eV too low.", "By this method a hole also traps itself in the perfect crystal, by 0.91 eV, so no more than the rest of its depth binds it to the defect.", "O₂ is taken as no richer than at 1000 K and 1 bar, and all else is at 0 K. With the Fermi level less than 3.39 eV below the conduction-band bottom its energy is below zero, so it would form until it had pushed the Fermi level back.", "Only the nearest neighbours are listed, so longer bonds may be left out. HSE06 often makes so wide a gap too narrow, by a few tenths of an eV or, in the widest, by over 2 eV, so levels may lie further from one edge or both than is given, and one just inside the true gap may be missed. The edges' error also passes into the formation energies of charged states, and of those with a shallow or localised carrier.", "The remaining notes are on the crystal's structure and ground state.", "The crystal lies 9 meV per atom above another structure of this formula, a measured one (COD 1548551) in space group P2_1/c."]}, "run_times": {"this_property": ["Our DFT code, r²SCAN single point (20 atoms, 48 k-points): 9 s on 4 vCPUs (AMD EPYC).", "Our DFT code, HSE06 single point with band energies (20 atoms, 36 k-points, bands at 1 k-point): 38 s on 16 vCPUs (AMD EPYC).", "Our DFT code, r²SCAN single point with band energies (20 atoms, 90 k-points, bands at 4 k-points): 12 s on 4 vCPUs (AMD EPYC).", "Our DFT code, r²SCAN DFPT Γ-point phonons, permittivity and Born charges with their ground state (20 atoms, 48 k-points, further k-points of its own for the field's response): 43 s on 16 vCPUs (AMD EPYC).", "pydefect, finite-size charge corrections, 16 runs: 2 to 5 s each on 4 vCPUs, summing to 49 s.", "Its runs, timed or not, include those on the perfect crystal, and any on an element, but not those behind its hull of competing phases."]}}